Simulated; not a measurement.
{"formula": "TlPuI4", "space_group": "C2/m", "property": "altermagnetism and spin splitting", "method": {"name": "r²SCAN+rVV10", "program": "dft", "known_error": "Its classing of a given order agreed with a second analysis for all 137 antiferromagnets in our tests, so it is as sure as the calculated order and structure."}, "notes": ["These values belong to the calculated collinear order, which may well not be the real one, and another order would have others.", "The values leave out spin–orbit coupling.", "The remaining notes are on the crystal's structure and ground state.", "A partly filled 5f shell has several states in r²SCAN, and a calculation can end in one that is up to 0.1 eV per atom above the lowest, with another gap and another ranking of the magnetic orders.", "The moments on plutonium are the spins alone, without the orbital moment, which opposes the spin and is usually as large or larger. The real moments on plutonium, and their order, may be quite different, or they may vanish. With five 5f electrons plutonium's real moment is about 1 μB at most, and with six it is zero, so a larger spin here doesn't mean a larger real moment.", "r²SCAN puts the filled 5f levels of plutonium too high and the empty ones too low, so the real gap may be much wider than r²SCAN's, as it was by 1.5 to 2 eV in our tests of three dioxides.", "With spin–orbit coupling a gap in r²SCAN+rVV10 is usually too narrow, so it needn't be nearer the real one than the gap without.", "r²SCAN+rVV10 can choose the wrong magnetic order, or give one to a crystal that really has none."], "structure": {"cell": {"a": 13.846, "b": 4.613, "c": 8.566, "beta": 103.11}, "sites": [["Tl", "2a", 0, 0, 0], ["Pu", "2d", 0, 0.5, 0.5], ["I", "4i", 0.127, 0, 0.3994], ["I", "4i", 0.3652, 0, 0.1645]], "relaxed_in": "r²SCAN+rVV10", "starting_structure": "a calculated one from the Alexandria database"}, "values": {"is_altermagnet": false, "largest_spin_moment_within_a_sphere_μB": 4.92}, "ground_state": {"method": "r²SCAN+rVV10", "program": "dft", "energy_above_hull_meV_per_atom": 35, "magnetic_order": "antiferromagnetic"}, "notes_on_the_results": {"notes": ["In the calculated order, spins are opposed in all of the Pu–Pu pairs at 4.61 Å. The real crystal's pattern can be another.", "It isn't an altermagnet, since a translation takes one spin's atoms to the other's, which makes the two spins' bands the same at every k-point. None of the orders that were searched is one."]}}